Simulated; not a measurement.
{"formula": "K4CuAgSb2", "space_group": "C2/m", "property": "Mössbauer parameters", "of": {"nucleus": "121Sb"}, "method": {"name": "r²SCAN+rVV10", "program": "dft", "known_error": "In our tests its isomer shifts missed 16 measured ones by 0.5 mm/s on average, and its quadrupole couplings missed 83 measured ones of various elements, three of them Sb's, by 10% in the median."}, "notes": ["The parameters are for atoms at rest. Velocities are for the γ ray of 37.13 keV. The coupling is eQVzz, for the ground level's tabulated quadrupole moment Q of −543 mb (Stone, IAEA, INDC(NDS)-0833, 2021).", "The isomer shift is against InSb, from the density at the nucleus by a straight line that is fitted to the measured shifts of 16 sites. In our tests that line put InSb itself at +0.47 mm/s, and not at zero. How well it ranks similar crystals hasn't been tested.", "Spin–orbit coupling is left out, which can move the gradients at and beside Sb. In our tests it moved some heavy elements' by next to nothing, and Bi's in Bi₂Se₃ by over half.", "The remaining notes are on the crystal's structure and ground state.", "The gap in r²SCAN+rVV10 is typically 20 to 30% too narrow, by our tests."], "values": {"sites": {"Sb": {"isomer_shift_mm_per_s": 1.28, "quadrupole_coupling_mm_per_s": -3.5, "Vzz_1e21_V_per_m2": 7.97, "asymmetry": 0.39, "Vzz_axis": "towards a neighbouring Ag"}}}, "structure": {"cell": {"a": 8.104, "b": 10.415, "c": 6.156, "beta": 91.94}, "sites": [["K", "8j", 0.1491, 0.3294, 0.251], ["Cu", "2a", 0, 0, 0], ["Ag", "2c", 0, 0, 0.5], ["Sb", "4i", 0.2573, 0, 0.2369]], "relaxed_in": "r²SCAN+rVV10", "starting_structure": "a calculated one from the Open Quantum Materials Database"}, "ground_state": {"method": "r²SCAN+rVV10", "program": "dft", "energy_above_hull_meV_per_atom": 16, "magnetic_order": "none"}, "notes_on_the_results": {"notes": ["By Löwdin's projections, Sb's valence shell holds 1.72 s and 4.58 p electrons, of which the p orbital along the axis of Vzz holds 1.45 electrons, and the two across it 1.57 each on average. These counts move charge from anions to cations, so they compare only between sites with like neighbours, and to about 0.03 electron. In our tests an imbalance of under 0.2 electron followed the gradient poorly. In a few test crystals an s electron was worth about −19 mm/s of shift, and a p electron +1."]}, "run_times": {"this_property": ["r²SCAN+rVV10 single point with electric field gradients (8 atoms, 144 k-points): 37 s on 4 vCPUs (Intel Xeon).", "r²SCAN+rVV10 single point (8 atoms, 144 k-points): 49 s on 4 vCPUs (Intel Xeon).", "Together these used 5.7 vCPU-minutes."]}}